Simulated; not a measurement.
{"formula": "ZnS", "space_group": "F-43m", "property": "Seebeck coefficient against doping and temperature", "of": {"carriers": "electrons"}, "method": {"name": "Boltzmann equation at a constant relaxation time, on HSE06's bands with spin–orbit coupling, as our own script fitted them to its levels and r²SCAN's", "program": "The DFT code and BoltzTraP2 26.3.1", "known_error": "In our only tests with gaps over 1 eV in r²SCAN, on three oxides and TiCoSb, whose gaps reach 2.2 eV, it fell short of all 14 measured coefficients, typically by a third."}, "notes": ["BoltzTraP2 interpolated the bands from 147 k-points that symmetry leaves distinct, and misses further points near the edges by about 1 meV.", "Each mass is that of one parabolic band with as many electrons and the same conductivity or Seebeck coefficient.", "While one sign of carrier conducts, the coefficient depends on how the relaxation time changes with energy, and not on its length. The second set of values has scattering in proportion to the density of states, which in doped crystals missed measurements by more, nearly always falling short, and sometimes had the wrong sign.", "The highest power factor is sought among the dopings of 10¹⁷ to 10²¹ per cm³ that give the coefficient the carriers' own sign, and leave the Fermi level within 0.5 eV of the gap.", "Doping only moves the Fermi level in the static crystal's bands, which is crude at 10²¹ per cm³. Phonon drag and polarons are left out, and whether the crystal can be so doped or so heated isn't calculated.", "The remaining notes are on the crystal's structure and ground state.", "The gap in r²SCAN is typically 20 to 30% too narrow, by our tests."], "caution": "Some of these results are doubtful; see the notes after them.", "structure": {"cell": {"a": 5.39}, "sites": [["Zn", "4a", 0, 0, 0], ["S", "4c", 0.25, 0.25, 0.25]], "relaxed_in": "r²SCAN", "starting_structure": "a measured one from the Crystallography Open Database"}, "values": {"net_doping_per_cm3": [1e+18, 1e+19, 1e+20, 1e+21], "seebeck_coefficient_microvolt_per_K": {"300 K": [-290, -118, -31, null], "600 K": [-380, -192, -61, null], "900 K": [-434, -242, -89, null]}, "seebeck_coefficient_with_scattering_by_density_of_states_microvolt_per_K": {"300 K": [-240, -82, -14, null], "600 K": [-328, -145, -29, null], "900 K": [-379, -189, -46, null]}, "conductivity_over_relaxation_time_1e18_per_ohm_m_s": {"300 K": [0.13, 1.3, 11, null], "600 K": [0.13, 1.3, 11, null], "900 K": [0.12, 1.2, 10, null]}, "fermi_level_above_the_conduction_band_bottom_eV": {"300 K": [-0.02, 0.07, 0.34, null], "600 K": [-0.1, 0.04, 0.34, null], "900 K": [-0.2, 0.0, 0.32, null]}, "conductivity_mass_in_electron_masses": {"300 K": [0.21, 0.22, 0.26, null], "600 K": [0.22, 0.22, 0.26, null], "900 K": [0.23, 0.23, 0.27, null]}, "seebeck_mass_in_electron_masses": {"300 K": [0.2, 0.2, 0.22, null], "600 K": [0.21, 0.21, 0.22, null], "900 K": [0.21, 0.21, 0.22, null]}, "highest_power_factor_over_relaxation_time_1e10_W_per_m_K2_s": {"300 K": 1.8, "600 K": 5.0, "900 K": 9.0}, "doping_at_that_power_factor_per_cm3": {"300 K": 8e+18, "600 K": 2e+19, "900 K": 4e+19}, "seebeck_coefficient_at_that_power_factor_microvolt_per_K": {"300 K": -130, "600 K": -136, "900 K": -136}, "gap_of_these_bands_eV": 3.35}, "ground_state": {"method": "r²SCAN", "program": "dft", "energy_above_hull_meV_per_atom": 0, "magnetic_order": "none"}, "notes_on_the_results": {"notes": ["The bands are r²SCAN's, corrected by a fit to HSE06's own levels at 58 k-points. Near the edges the fit misses a point that is left out of it by about 3 meV, on average.", "The bands have a gap of 3.35 eV, against a gap of 2.68 eV in r²SCAN with spin–orbit coupling.", "Within 0.3 eV of their bottom, the conduction bands have minima at Γ (one valley).", "A null Seebeck coefficient at one doping is where the Fermi level would lie over 0.5 eV beyond the gap, which wasn't calculated."]}, "run_times": {"this_property": ["r²SCAN+SOC single point with band energies, 5 runs (2 atoms, 6×6×6 k-mesh): from 3 s (bands at 2 k-points) to 9 s (bands at 73 k-points) on 4 vCPUs, summing to 30 s.", "Gaussian-process model of a hybrid's correction to the bands, 3 runs: 1 to 2 s each on 4 vCPUs (AMD EPYC), summing to 5 s.", "HSE06+SOC single point with band energies, 2 runs (2 atoms, 5×5×5 k-mesh, light settings): 79 s (bands at 20 k-points) and 92 s (bands at 28 k-points) on 16 vCPUs.", "BoltzTraP2, band interpolation and Boltzmann transport (2 atoms, 8 bands, 147 irreducible k-points): 10 s on 4 vCPUs (AMD EPYC).", "BoltzTraP2, band interpolation and search for valleys (2 atoms, 8 bands, 147 irreducible k-points): 6 s on 4 vCPUs (AMD EPYC).", "Together these used 49 vCPU-minutes."]}}